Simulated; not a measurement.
{"formula": "SiC", "space_group": "P6_3mc", "property": "point defect", "of": {"defect": "C vacancy"}, "method": {"name": "r²SCAN supercell at one k-point, searched from several starting structures in PBEsol, corrected for its size, and set against HSE06's band edges, with the energies of the states that are stable or nearly so from a larger supercell of 156 atoms", "program": "VASP 6.6.1, with our DFT code for the band edges and the permittivity, and pydefect 0.10.1 for the correction", "known_error": "Seven anion vacancies' levels were 0.6 eV from measured ones on average; formation energies were 0.5 eV off for Schottky and Frenkel pairs, nearly all in halides, and a like calculation of neutral oxygen vacancies was 0.8 eV off; those tests had no larger supercell."}, "notes": ["Charges from +4 to −4 were calculated, in a supercell of 64 atoms whose images lie 9.6 Å apart. There, at one mean-value k-point, away from Γ, VASP relaxed 24 defect structures with PBEsol, and then, with r²SCAN, the best at each charge that the defect held. A relaxation stops, often at its first step in the second functional, once it is predicted to gain under 4 meV more in the first or 8 meV in the second, and that gain is counted. One that runs out of steps may have up to 50 meV left. The size correction (after Kumagai and Oba) uses a static permittivity of 9.6 to 10.7 by axis.", "The remaining notes are on the crystal's structure and ground state.", "The gap in r²SCAN is typically 20 to 30% too narrow, by our tests."], "caution": "Some of these results are doubtful; see the notes after them.", "values": {"host_band_gap_eV": 3.16, "stable_charges": [2, 1, 0, -1, -2], "transition_levels": [{"charges": "+2/+1", "above_valence_band_eV": 1.66, "below_conduction_band_eV": 1.5}, {"charges": "+1/0", "above_valence_band_eV": 1.89, "below_conduction_band_eV": 1.27}, {"charges": "0/-1", "above_valence_band_eV": 2.66, "below_conduction_band_eV": 0.5}, {"charges": "-1/-2", "above_valence_band_eV": 2.72, "below_conduction_band_eV": 0.44}], "formation_energy_with_fermi_level_at_valence_band_top_eV": {"+2": 0.99, "+1": 2.65, "0": 4.54, "-1": 7.2, "-2": 9.92, "-3": 14.08}, "formation_energy_with_fermi_level_in_mid_gap_eV": 4.16, "growth_for_these_energies": {"favours_the_defect": "most", "chemical_potentials_from_elements_at_0_K_eV": {"C": -0.59}, "in_equilibrium_with": ["elemental Si"]}, "opposite_growth": {"chemical_potentials_from_elements_at_0_K_eV": {"C": 0.0}, "in_equilibrium_with": ["elemental C"], "adds_to_formation_energy_eV": 0.59}, "unpaired_electrons": {"+2": 0, "+1": 1, "0": 0, "-1": 1, "-2": 0}, "capture_of_a_carrier": {"charge_before": 1, "captures": "hole", "zero_phonon_line_eV": 1.66, "relaxation_energy_eV": 0.48, "mean_phonon_energy_meV": 67, "huang_rhys_factor": 7.1, "classical_barrier_to_nonradiative_capture_eV": 0.73, "emission_peak_if_radiative_eV": 1.18, "emission_width_at_300_K_eV": 0.45}}, "structure": {"cell": {"a": 3.075, "c": 5.048}, "sites": [["Si", "2b", "1/3", "2/3", 0], ["C", "2b", "1/3", "2/3", 0.3758]], "relaxed_in": "r²SCAN", "starting_structure": "a measured one from the Crystallography Open Database"}, "ground_state": {"method": "r²SCAN", "program": "our DFT code", "energy_above_hull_meV_per_atom": 0, "magnetic_order": "none"}, "notes_on_the_results": {"notes": ["Aligned by the mean electrostatic potential, HSE06's valence-band top lies 0.48 eV below r²SCAN's, and its conduction-band bottom 0.02 eV above r²SCAN's, whose gap is 2.66 eV with the supercell's settings. Unless it is said below, a deep level stays put while those edges move, so its depth changes by that edge's shift.", "With r²SCAN, VASP also relaxed the states that are stable or nearly so in a larger supercell, of 156 atoms whose images lie 12.2 Å apart, and corrected them likewise. That changed their energies by +0.30 eV at +2, +0.27 eV at +1, +0.11 eV at 0, +0.10 eV at −1 and +0.06 eV at −2. The results include those changes, while the structures, the relaxation that follows a capture and any other state's energy are the first cell's. Counting from the valence-band top, the first cell alone gave (+2/+1) at 1.69 eV; (+1/0) at 2.05 eV; (0/−1) at 2.67 eV; (−1/−2) at 2.76 eV. A still larger cell might move (+1/0) and the formation energy by up to as much again, either way.", "At a charge of +2, its 4 nearest Si (at first 1.89 Å away) move about 0.15 Å outwards. At a charge of +1, with one unpaired electron and 47% of the atoms' spin on one Si, its 4 nearest Si (at first 1.89 Å away) move about 0.05 Å outwards. At a charge of 0, its 4 nearest Si (at first 1.89 Å away) move about 0.05 Å inwards. At a charge of −1, with one unpaired electron and 48% of the atoms' spin on two Si, its 4 nearest Si (at first 1.89 Å away) move by up to 0.4 Å inwards. At a charge of −2, its 4 nearest Si (at first 1.89 Å away) move by up to 0.6 Å inwards.", "At a charge of +1 the defect can capture a hole from the valence-band top, which frees 1.66 eV. The atoms then move, by 1.2 amu^½ Å in mass-weighted distance, and give 0.48 eV to phonons, so the emission peaks at 1.18 eV. Of that relaxation, 0.12 eV is the correction for the cell's size, mostly for the ions' polarisation beyond it. The motion and its forces are only those within the cell. By the forces that set off that motion, the phonons' mean energy is 67 meV, and so the Huang–Rhys factor is 7.1. That makes the band 0.42 eV wide at half its height in the cold, and 0.45 eV at 300 K. The two states' parabolas cross 0.73 eV up, which is the classical barrier to capture without light. Any error in HSE06's gap passes into these energies. Stiff modes rule the phonons' mean energy, so the Huang–Rhys factor is a lower bound. In our tests in GaN, this method's emission peaks were 0.15 to 0.9 eV too low.", "With the Fermi level at the valence-band top, the formation energy is 18.34 eV at a charge of −4. By these runs that charge is never stable, and in a larger cell the defect may not keep it.", "The size correction reaches 2.1 eV in the first supercell, so the energy at a charge of −3 is less sure. The charges +1 and −1 are stable by 0.12 eV at most, which is within this method's error, so they may not all be stable. HSE06 often makes so wide a gap too narrow, by a few tenths of an eV or, in the widest, by over 2 eV, so levels may lie further from one edge or both than is given, and one just inside the true gap may be missed. The edges' error also passes into the formation energies of charged states, and of those with a shallow or localised carrier.", "Another form of this crystal is 4 meV per atom lower, so this one may be unstable to a distortion that this supercell can't hold.", "The remaining notes are on the crystal's structure and ground state.", "Another structure of this formula is level with the crystal within the error of its estimate. The estimate rests on a stored DFT result in VASP's r²SCAN, shifted by a fit to the scale of our DFT code's r²SCAN. Only the shift depends on a structure that a learned potential relaxed."]}, "run_times": {"this_property": ["Our DFT code, r²SCAN single point (4 atoms, 320 k-points): 3 s on 4 vCPUs (AMD EPYC).", "Our DFT code, HSE06 single point with band energies (4 atoms, 320 k-points, bands at 1 k-point): 7 s on 16 vCPUs (AMD EPYC).", "Our DFT code, r²SCAN single point with band energies (4 atoms, 600 k-points, bands at 4 k-points): 3 s on 4 vCPUs (AMD EPYC).", "Our DFT code, r²SCAN DFPT Γ-point phonons, permittivity and Born charges with their ground state (4 atoms, 320 k-points, 320-point k-mesh for the density and further k-points of its own for the field's response): 12 s on 4 vCPUs (AMD EPYC).", "pydefect, finite-size charge corrections, 33 runs: 2 to 3 s each on 4 vCPUs (AMD EPYC), summing to 70 s.", "Its runs, timed or not, include those on the perfect crystal, and any on an element, but not those behind its hull of competing phases."]}}